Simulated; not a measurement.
{"formula": "Nb2V4Au3C3", "space_group": "C2/c", "property": "relaxed structure and formation energy", "method": {"name": "r²SCAN", "program": "our DFT code", "known_error": "On alloys and other crystals with few anions or none in our tests, it missed measured formation enthalpies by 0.05 eV per atom and volumes by 1.5% on average. Its competing phases and elements may have used any of our builds. Put on one zero, their energies agreed within 0.13 meV per atom in nine of ten, but about one magnetic run in fifty ended in another state."}, "notes": ["A learned potential took the relaxation's first steps, and DFT finished it. No distortion of lower symmetry was looked for, except any that an order of spins or orbitals brings, so the crystal may be unstable against one.", "The values with spin–orbit coupling rest on a further run, with no atom moved. All the others leave it out. In our tests on six compounds, our DFT code and VASP differed by 0.01 eV per atom on average in the coupling's effect on the formation energy.", "The hull is built from a list of measured and predicted phases of these elements, in the same method. Most of those were relaxed by a learned potential and then loosely by DFT, which in a few left the potential's cell as it was.", "In our tests the cohesive energies of 22 transition metals missed by 0.4 eV per atom on average, and a compound carries its elements' errors in proportion.", "The states at the Fermi level are averaged over about 0.1 eV.", "A label such as V1 counts that element's sites, in the structure's order.", "The formation energy is relative to bcc Nb, bcc V, fcc Au and graphite.", "Our list of phases has no other structure of this formula, so none was compared."], "values": {"formation_energy_eV_per_atom": -0.448, "energy_above_hull_meV_per_atom": 16, "cohesive_energy_eV_per_atom": 5.84, "band_gap_eV": 0.0, "states_at_fermi_level_per_eV_per_atom": 0.71, "unenhanced_sommerfeld_coefficient_mJ_per_K2_per_mol_of_atoms": 1.68, "density_g_per_cm3": 10.63, "volume_Å3_per_atom": 13.23, "magnetic_order": "none", "formation_energy_with_spin_orbit_eV_per_atom": -0.464, "band_gap_with_spin_orbit_eV": 0.0, "states_at_fermi_level_with_spin_orbit_per_eV_per_atom": 0.71, "dimensions_of_bonding": 3, "is_polar": false, "nearest_neighbours_Å": {"V–C": 2.02, "Nb–C": 2.16, "V–Au": 2.81}, "neighbours": {"Nb": "3 C (2 at 2.16 and 1 at 2.17 Å), 8 V (2 at 2.86, 2 at 3.03 and 4 at 3.07 Å), 3 Au (1 at 2.87 and 2 at 2.88 Å) and 1 Nb at 3.04 Å", "V1 and V2": "3 C at 2.02 to 2.03 Å, 5 V (2 at 2.69 and 3 at 3.02 to 3.06 Å), 3 Au at 2.81 to 2.82 Å and 4 Nb at 2.86 to 3.07 Å", "Au1 and Au2": "4 V at 2.81 to 2.82 Å, 4 Au at 2.84 to 2.85 Å and 2 Nb at 2.87 to 2.88 Å", "C1 and C2": "4 V at 2.02 to 2.03 Å and 2 Nb at 2.16 to 2.17 Å [CV₄Nb₂ octahedron, angles 83 to 98°]"}, "lowest_mixture_of_other_formulas": [{"formula": "VAu2", "space_group": "Immm", "share_of_atoms": 0.375, "formation_energy_eV_per_atom": -0.168, "structure_is_from": "the Materials Project"}, {"formula": "Nb6C5", "space_group": "P3_112", "share_of_atoms": 0.306, "formation_energy_eV_per_atom": -0.702, "structure_is_by_analogy": true}, {"formula": "V2C", "space_group": "Pnma", "share_of_atoms": 0.281, "formation_energy_eV_per_atom": -0.572, "structure_is_by_analogy": true}, {"formula": "V6C5", "space_group": "P3_112", "share_of_atoms": 0.038, "formation_energy_eV_per_atom": -0.662, "structure_is_from": "the Materials Project"}], "energy_above_that_mixture_meV_per_atom": 16}, "structure": {"cell": {"a": 9.132, "b": 5.274, "c": 13.535, "beta": 103.01}, "sites": [["Nb", "8f", 0.0503, 0.0819, 0.9052], ["V", "8f", 0.1088, 0.4136, 0.0765], ["V", "8f", 0.226, 0.4182, 0.4234], ["Au", "4e", 0, 0.5337, 0.25], ["Au", "8f", 0.1921, 0.1087, 0.2504], ["C", "4c", 0.25, 0.25, 0], ["C", "8f", 0.0843, 0.2531, 0.5]], "relaxed_in": "r²SCAN", "before_relaxation": {"source": "a calculated one from the Open Quantum Materials Database", "space_group": "C2/c", "cell": {"a": 9.142, "b": 5.277, "c": 13.75, "beta": 102.84}, "sites": [["Nb", "8f", 0.0508, 0.082, 0.9074], ["V", "8f", 0.1091, 0.4136, 0.0767], ["V", "8f", 0.2257, 0.4182, 0.4232], ["Au", "4e", 0, 0.5406, 0.25], ["Au", "8f", 0.1884, 0.1043, 0.2507], ["C", "4c", 0.25, 0.25, 0], ["C", "8f", 0.0851, 0.2553, 0.5]]}}, "notes_on_the_results": {"notes": ["Through its 3 C, Nb shares edges with 1 Nb and 2 V, and corners with 1 Nb (Nb–C–Nb 180°) and 8 V. Through its 3 C, each V shares edges with 1 Nb and 2 V, and corners with 4 Nb and 5 V (V–C–V 97 to 180°). That count leaves out Au.", "The V₂C in the mixture lies 9 meV per atom below a measured form, which is in space group Pbcn (COD 1533881).", "No lower state came from starting with parallel or opposed spins."]}, "run_times": {"relaxation_and_ground_state": ["The learned potential PET-OMat, first guess at the structure, which DFT may not use (24 atoms): 13 s on 4 vCPUs (AMD EPYC).", "Our DFT code, r²SCAN single point, 13 runs: from 7 s (24 atoms, 120 k-points, light settings) to 69 s (48 atoms, 60 k-points, spin-polarised, light settings) on 16 vCPUs, summing to 6.2 min.", "Our DFT code, r²SCAN relaxation, 2 runs (24 atoms): 24 s (300 k-points, 4 steps) and 44 s (120 k-points, 7 steps) on 16 vCPUs.", "Our DFT code, r²SCAN single point with band energies (24 atoms, 160 k-points, bands at 203 k-points): 25 s on 16 vCPUs (AMD EPYC).", "Our DFT code, r²SCAN single point with density of states (24 atoms, 72 k-points, 576-point k-mesh for the density of states): 27 s on 16 vCPUs (Intel Xeon).", "Our DFT code, r²SCAN+SOC single point with density of states (24 atoms, 72 k-points, 576-point k-mesh for the density of states): 1.8 min on 16 vCPUs (Intel Xeon).", "Together these used 2.7 vCPU-hours."]}}